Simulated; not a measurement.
{"what": "Modifying a surface, as before an etch: added HF, on hydroxylated monoclinic ZrO₂(-111), with 4.5 bridging OH per nm²", "coverage": "1 HF molecule in the cell, which is 0.8 per nm², or 1/3 for each (1×1) cell of the unreconstructed face", "series": "The coverage changes, through 1, 2, 4, 6 and 8 in the cell.", "method": "Plane-wave PAW DFT in our DFT code, with a smooth cutoff centred on 570 eV, a Γ-centred 2×2 mesh, a dipole correction, and Gaussian smearing of 0.02 eV, extrapolated to zero. Slabs and gases were relaxed in r²SCAN+rVV10. RPBE, rev-vdW-DF2 and HSE06 are single points on the r²SCAN+rVV10 structures and lattice, and of those only rev-vdW-DF2 has dispersion. The cell keeps the untreated lattice, so a modified layer can be strained. Energies have no zero-point, thermal or spin–orbit terms, and none is a barrier. Each slab's energy had a search for lower electronic states, spin-polarised ones included (a lighter one in HSE06). Each gas is the lowest of a few shapes, in each functional's own lowest spin, which needn't be the measured ground state.", "starting_surface": "Zr₃₆H₁₂O₇₈, over 133.1 Å². The slab was cut from the bulk crystal, with 3 trilayers, of which the lowest is held. Water was split on it, at places that were sought with the learned potential PET-MAD and ranked in r²SCAN+rVV10. Its back has the same ending, which is held too. Every OH bridges two Zr, whereas half of those on the like face of HfO₂ are terminal, so the two differ in their sites as well as their cation.", "search": "Basin hopping with short anneals, on the learned potentials PET-MAD-XS and PET-MAD-S (1.6), which have no spin, tried 4,235 structures, with the added atoms on the surface, in its bonds and beneath it. The lowest structures on like materials and with other added elements were also tried here, first on a learned potential. The surface's own atoms could move, but none was added or lost. A structure didn't count if a molecule had come off (but for a hydride that hydrogen bonds hold), if two like added atoms had bonded, if one lay among the held atoms, or if it stood over 6 Å above the starting top. DFT calculated 17 of them and relaxed 17, with PET-MAD-S choosing the optimiser's steps. The lowest in this cell needn't be the real surface's form, nor one that it can reach.", "known_errors": "This surface's values haven't been checked against measurements. On elemental metals, r²SCAN+rVV10 overbound 14 measured adatoms by a mean 12% of their bonds (0.41 eV), and RPBE erred by 5%. Against nine measured enthalpies of reactions among main-group gases, the bare electronic energies were off by a mean 2% (0.16 eV) in r²SCAN+rVV10, 8% in RPBE, 5% in rev-vdW-DF2 and 2% in HSE06. Against four of tungsten's fluorides, which also lack spin–orbit coupling, r²SCAN+rVV10 overbound by a mean 7% (0.9 eV). Removal energies haven't been checked against measurements, and aren't etch rates. They can jump by several eV between coverages, with how well the hole heals. Of about 1,600 whose remaining atoms another calculation also reached, a fifth were over 10% lower with the rest in its lowest known form. RPBE's removal energies can be far below the others'. In one test each on Si, TiN and HfO₂, relaxing the slabs in RPBE at its own volume raised them by 1, 5 and 19% (up to 0.65 eV), which closed under a fifth of that difference. A second search, twice as hard and from another seed, ended over 0.05 eV a cell above or below the first in 3 of 78 plain overlayers, and in 33 of 76 rebuilt layers. Those 33 differed by a median 3% of the mean reaction energy (0.04 eV), and four by over 10%. On the same structures and one k-point, VASP differed from our DFT code by a mean 0.7% in both 173 reaction energies (0.01 eV) and 100 removal energies (0.03 eV). Lower structures can still have been missed. A rebuilt layer's shift of levels depends on the structure that its search ended in, which all the methods share. In 76 such layers a second search moved it by a mean 22% (0.24 eV) in r²SCAN+rVV10, and by up to 2 eV, with a change of sign. It moved 78 plain overlayers' shifts by a mean 4%, and seven of those by 0.05 to 0.5 eV.", "lowest_structure_in_r²SCAN+rVV10": "Back bonds broken in the cell: 1 (1 of them to the starting surface's bridging OH, NHₓ or F). Added atoms that lie beneath a neighbour, other than H on N, O or a halogen: 0. Still whole: 0 of the 1 HF. Formed, and still on the surface: 1 H₂O (1 bonded to an atom of the surface).", "reaction_energies_eV (negative is downhill)": [{"reaction": "HF(g) → HF(surface, split or whole)", "mean_from_the_starting_surface": {"r²SCAN+rVV10": -1.8, "RPBE": -1.36, "rev-vdW-DF2": -1.64, "HSE06": -1.67}, "methods_on_its_sign": "they agree"}], "taking_off_an_atom": {"about": "The energy to take one atom of the surface into the gas, alone or with ligands from within 5 Å. PET-MAD-S ranked up to 12 unlike atoms that have enough within that reach, mostly with only their own and the nearest others, and DFT relaxed what the easiest of those left behind. That had no further search, so each value is an upper bound on its reaction's energy in this cell. A lone atom was taken from a modified site. Bonds and moves are net changes, since a like atom can drop into the hole. Only these products were tried.", "from_this_surface": [{"leaves_as": "H₂O(g)", "its_unpaired_electrons_in_r²SCAN+rVV10": 0, "energy_eV": {"r²SCAN+rVV10": 1.25, "RPBE": 0.6, "rev-vdW-DF2": 1.09, "HSE06": 0.99}, "methods_on_the_sign": "they agree", "bonds_cut": {"Zr–O": 1}, "its_ligands": "It had 2 of its 2 ligands already.", "atoms_tried": 12, "largest_move_of_the_rest_Å": 0.67}]}, "the_modified_layer": {"about": "All in r²SCAN+rVV10, as means over each group. For the surface's own atoms, two numbers are the values before and after the modification. Bonds are judged by distance. A back bond joins two of the starting surface's atoms, other than H and terminal groups, and counts as broken once it's 25% longer or another atom has gone into it. ICOHP (more negative for a stronger covalent bond, and not a bond energy) and the bond order ICOBI come from our DFT code's own, still provisional projection, and compare only between bonds of the same elements. Bader's charges are left out where their basins are in doubt. Löwdin's depend on the projection, and show only trends.", "added_atoms": [{"atoms": "1 F, bonded to 1 Zr", "height_over_those_Å": 2.03, "Bader_charge_e": -0.78, "Löwdin_charge_e": -0.53, "F–Zr": {"length_Å": 2.034, "ICOHP_eV": -4.97, "ICOBI": 0.58}}, {"atoms": "1 H, bonded to 1 O", "height_over_those_Å": 0.14, "Bader_charge_e": 0.61, "Löwdin_charge_e": 0.43, "H–O": {"length_Å": 0.966, "ICOHP_eV": -9.1, "ICOBI": 0.78}}], "lowest_and_highest_added_atom_over_the_starting_top_Å": [-0.04, 0.63], "mean_distance_to_the_nearest_like_added_atom_Å": {"F": 11.97, "H": 11.97}, "the_surface's_atoms": [{"atoms": "1 O, bonded to 1 H of the added atoms", "rise_Å": 0.89, "Bader_charge_e": [-1.26, -1.24], "change_of_Löwdin_charge_e": 0.09, "back_bonds_an_atom": {"before": 2.0, "kept": 1.0, "broken": 1.0}, "kept_back_bonds": {"to": "Zr", "length_Å": [2.366, 2.319], "ICOHP_eV": [-2.55, -2.73], "ICOBI": [0.362, 0.331]}}, {"atoms": "1 Zr, bonded to 1 F of the added atoms", "rise_Å": 0.04, "Bader_charge_e": [2.67, 2.7], "change_of_Löwdin_charge_e": 0.02, "back_bonds_an_atom": {"before": 7.0, "kept": 6.0, "broken": 1.0}, "kept_back_bonds": {"to": "O", "length_Å": [2.177, 2.18], "ICOHP_eV": [-3.87, -3.86], "ICOBI": [0.515, 0.503]}}], "broken_back_bonds_in_the_cell": 1}, "levels_eV": {"about": "The edges are the highest filled and lowest empty levels on the mesh, from the vacuum over the top face. The whole slab's are often states of its untreated back. They are a thin slab's, which may be surface states, and aren't the bulk's ionisation energy or electron affinity.", "edges": {"r²SCAN+rVV10": {"before": {"whole_slab": [-6.5, -2.13]}, "after": {"whole_slab": [-6.59, -2.22]}}, "HSE06": {"before": {"whole_slab": [-7.2, -1.72]}, "after": {"whole_slab": [-7.3, -1.82]}}}, "rise_of_the_vacuum_level_over_the_held_atoms'_potential": {"r²SCAN+rVV10": 0.1, "RPBE": 0.1, "rev-vdW-DF2": 0.09, "HSE06": 0.12}}, "other_structures": {"others_that_r²SCAN+rVV10_relaxed_to_within_0.01_to_0.2_eV_a_cell": 8, "some_with_other_sites_or_bonds (which needn't be the next lowest)": [{"r²SCAN+rVV10_energy_above_this_one_eV_a_cell": 0.0, "added_atoms": "1 F bonded to 1 Zr; 1 H bonded to 1 O. Broken bonds of the surface's own: 4. New ones: 1."}, {"r²SCAN+rVV10_energy_above_this_one_eV_a_cell": 0.02, "added_atoms": "1 F bonded to 2 Zr; 1 H bonded to 1 O. Broken bonds of the surface's own: 2."}, {"r²SCAN+rVV10_energy_above_this_one_eV_a_cell": 0.28, "added_atoms": "1 F bonded to 1 Zr; 1 H bonded to 1 O. Broken bonds of the surface's own: 0."}]}, "structure": {"about": "Relaxed in r²SCAN+rVV10, in Cartesian Å, and without its 79 deepest atoms.", "cell": [[11.97, 0.0, 0.0], [-4.981, 11.115, 0.0], [0.0, 0.0, 30.0]], "added": ["H 9.55 4.35 13.06", "F 7.72 2.20 12.39"], "others": ["O 9.93 3.47 12.92", "H 9.16 2.85 12.90", "H 2.59 7.62 12.44", "H 1.85 0.19 12.42", "H 0.93 3.02 12.40", "H 1.58 10.63 12.30", "H 6.36 5.53 12.27", "O 3.04 6.87 12.03", "O -2.68 10.56 12.01", "O 6.66 6.30 11.78", "O 1.07 10.02 11.76", "O 0.47 2.53 11.71", "O 3.31 1.78 11.14", "O -2.33 5.45 11.13", "O 3.98 9.22 11.11", "O 9.80 1.59 10.90", "O 0.21 5.19 10.85", "O 6.48 8.91 10.81", "O -1.48 8.91 10.81", "O 4.18 5.22 10.80", "Zr 4.97 7.29 10.78", "Zr -0.69 10.95 10.78", "Zr -1.23 3.57 10.75", "O 5.73 1.43 10.62", "O 6.59 3.87 10.42", "Zr -1.06 6.97 10.39", "Zr 5.25 10.72 10.39", "Zr 7.71 2.03 10.37", "Zr 4.58 3.25 10.36", "Zr -3.56 9.49 10.34", "Zr 2.15 5.79 10.33", "O 0.94 7.58 10.30", "O 0.26 0.18 10.23", "Zr 7.83 5.49 10.06", "Zr 2.18 9.19 10.03", "Zr 1.56 1.76 10.01", "O -3.22 7.45 9.70", "O 8.10 0.06 9.68", "O 2.45 3.75 9.67", "O 8.95 3.63 9.51", "O 3.34 7.37 9.40", "O -2.31 11.06 9.39", "O 0.43 10.17 9.19", "O 6.10 6.54 9.19", "O -0.18 2.82 9.18", "O -1.11 6.59 8.45", "O 5.20 10.31 8.44"]}, "run_times": ["r²SCAN+rVV10 relaxation of the starting surface in our DFT code, with other functionals' single points (126 atoms): 609 s on 16 vCPUs (AMD EPYC).", "r²SCAN+rVV10 relaxations of a gas in our DFT code, with other functionals' single points, 2 runs (2 to 3 atoms): 800 to 1,851 s each on 8 vCPUs (AMD EPYC).", "relaxations with the treatment undone, on the learned potential PET-MAD-S (1.6): 86 s on 16 vCPUs (Intel Xeon 6975P-C).", "HSE06 single points in our DFT code, from r²SCAN+rVV10's states (126 atoms): 54 s on one H200.", "basin hopping on the learned potentials PET-MAD-XS and PET-MAD-S (1.6), 2 runs (128 atoms): 1,083 to 1,863 s each on 16 vCPUs (AMD EPYC).", "r²SCAN+rVV10 relaxations of a coverage's candidates in our DFT code, with other functionals' single points, 2 runs (128 atoms): 1,458 to 2,567 s each on 16 vCPUs (AMD EPYC, AMD EPYC 9755).", "relaxations with a learned potential, and not DFT, 2 runs (128 atoms): 2 s each on one shared H100.", "r²SCAN+rVV10 relaxations of the surfaces that products leave behind, in our DFT code, with other functionals' single points (125 atoms): 1,166 s on 16 vCPUs (AMD EPYC).", "HSE06 single points in our DFT code, from r²SCAN+rVV10's states (128 atoms): 99 s on one H100."]}